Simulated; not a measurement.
{"formula": "Ba2Cu3AgSb4", "space_group": "P-4m2", "property": "Mössbauer parameters", "of": {"nucleus": "121Sb"}, "method": {"name": "r²SCAN+rVV10", "program": "dft", "known_error": "In our tests its isomer shifts missed 16 measured ones by 0.5 mm/s on average, and its quadrupole couplings missed 83 measured ones of various elements, three of them Sb's, by 10% in the median."}, "notes": ["The parameters are for atoms at rest. Velocities are for the γ ray of 37.13 keV. The coupling is eQVzz, for the ground level's tabulated quadrupole moment Q of −543 mb (Stone, IAEA, INDC(NDS)-0833, 2021). A site's number counts its element's sites in the structure's order.", "The isomer shift is against InSb, from the density at the nucleus by a straight line that is fitted to the measured shifts of 16 sites. In our tests that line put InSb itself at +0.47 mm/s, and not at zero. How well it ranks similar crystals hasn't been tested.", "Spin–orbit coupling is left out, which can move the gradients at and beside Sb. In our tests it moved some heavy elements' by next to nothing, and Bi's in Bi₂Se₃ by over half."], "caution": "Some of these results are doubtful; see the notes after them.", "values": {"sites": {"Sb1": {"isomer_shift_mm_per_s": -1.04, "quadrupole_coupling_mm_per_s": 13.7, "Vzz_1e21_V_per_m2": -31.3, "asymmetry": 0, "Vzz_axis": "along c"}, "Sb2": {"isomer_shift_mm_per_s": -1.04, "quadrupole_coupling_mm_per_s": 13.59, "Vzz_1e21_V_per_m2": -31.0, "asymmetry": 0, "Vzz_axis": "along c"}, "Sb3": {"isomer_shift_mm_per_s": 1.3, "quadrupole_coupling_mm_per_s": -1.25, "Vzz_1e21_V_per_m2": 2.86, "asymmetry": 0.5, "Vzz_axis": "along c (towards a neighbouring Cu)"}}, "mean_isomer_shift_mm_per_s": 0.13}, "structure": {"cell": {"a": 4.724, "c": 10.787}, "sites": [["Ba", "2g", 0, 0.5, 0.2445], ["Cu", "1a", 0, 0, 0], ["Cu", "2g", 0, 0.5, 0.6216], ["Ag", "1b", 0.5, 0.5, 0], ["Sb", "1c", 0.5, 0.5, 0.5], ["Sb", "1d", 0, 0, 0.5], ["Sb", "2g", 0, 0.5, 0.8648]], "relaxed_in": "r²SCAN+rVV10", "starting_structure": "a calculated one from the Alexandria database"}, "ground_state": {"method": "r²SCAN+rVV10", "program": "dft", "energy_above_hull_meV_per_atom": 12, "magnetic_order": "none"}, "notes_on_the_results": {"notes": ["At Sb3, a coarser mesh of k-points changes the quadrupole coupling by 0.13 mm/s.", "By Löwdin's projections, Sb1's valence shell holds 1.69 s and 3.59 p electrons, of which the p orbital along the axis of Vzz holds 1.39 electrons, and the two across it 1.10 each on average; Sb2's valence shell holds 1.69 s and 3.59 p electrons, of which the p orbital along the axis of Vzz holds 1.39 electrons, and the two across it 1.10 each on average; Sb3's valence shell holds 1.58 s and 3.98 p electrons, of which the p orbital along the axis of Vzz holds 1.33 electrons, and the two across it 1.32 each on average. These counts move charge from anions to cations, so they compare only between sites with like neighbours, and to about 0.03 electron. In our tests such counts followed large changes of a gradient, but not always those of about 10%. In a few test crystals an s electron was worth about −19 mm/s of shift, and a p electron +1."]}, "run_times": {"this_property": ["r²SCAN+rVV10 single point with electric field gradients, 2 runs (10 atoms): 25 s (768 k-points) and 34 s (1,620 k-points) on 16 vCPUs (AMD EPYC).", "r²SCAN+rVV10 single point (10 atoms, 384 k-points): 59 s on 4 vCPUs (AMD EPYC).", "Together these used 20 vCPU-minutes."]}}